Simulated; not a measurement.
{"formula": "Ca3AlP3", "space_group": "Pnma", "property": "point defect", "of": {"defect": "Ca on Al's site"}, "method": {"name": "r²SCAN supercell at one k-point, searched from several starting structures in PBEsol, corrected for its size, and set against HSE06's band edges", "program": "VASP 6.6.1, with our DFT code for the band edges and the permittivity, and pydefect 0.10.1 for the correction", "known_error": "This sort of defect wasn't checked systematically, but donors' levels deeper than 0.1 eV were 0.4 eV from measured ones on average, and anion vacancies' 0.6 eV, and localised holes were up to 0.8 eV too deep; formation energies were 0.5 eV off for Schottky and Frenkel pairs, nearly all in halides, and a like calculation of neutral oxygen vacancies was 0.8 eV off."}, "notes": ["Charges from +1 to −1 were calculated, in a supercell of 84 atoms whose images lie 12.0 Å apart. There, at one mean-value k-point, away from Γ, VASP relaxed nine defect structures with PBEsol, and then, with r²SCAN, the best at each charge that the defect held. A relaxation stops, often at its first step in the second functional, once it is predicted to gain under 4 meV more in the first or 8 meV in the second, and that gain is counted. One that runs out of steps may have up to 50 meV left. The size correction (after Kumagai and Oba) uses a static permittivity of 15.0 to 16.9 by axis.", "Only the nearest neighbours are listed, so longer bonds may be left out.", "The remaining notes are on the crystal's structure and ground state.", "The gap in r²SCAN is typically 20 to 30% too narrow, by our tests."], "caution": "Some of these results are doubtful; see the notes after them.", "structure": {"cell": {"a": 11.985, "b": 4.072, "c": 13.081}, "sites": [["Ca", "4c", 0.0716, 0.25, 0.1043], ["Ca", "4c", 0.2732, 0.25, 0.2902], ["Ca", "4c", 0.3548, 0.25, 0.001], ["Al", "4c", 0.0568, 0.25, 0.7027], ["P", "4c", 0.0414, 0.25, 0.3506], ["P", "4c", 0.0976, 0.25, 0.8822], ["P", "4c", 0.24, 0.25, 0.6271]], "relaxed_in": "r²SCAN", "starting_structure": "a calculated one from the Alexandria database"}, "values": {"host_band_gap_eV": 1.56, "stable_charges": [0, -1], "further_charges_may_be_stable": true, "transition_levels": [{"charges": "0/-1", "above_valence_band_eV": 0.26, "below_conduction_band_eV": 1.3}], "formation_energy_with_fermi_level_at_valence_band_top_eV": {"+1": 1.73, "0": 1.47, "-1": 1.74}, "formation_energy_with_fermi_level_in_mid_gap_eV": 0.96, "growth_for_these_energies": {"favours_the_defect": "most", "chemical_potentials_from_elements_at_0_K_eV": {"Ca": -1.08, "Al": -0.56}, "in_equilibrium_with": ["solid Ca₁₁AlP₉ (structure by analogy)"]}, "opposite_growth": {"chemical_potentials_from_elements_at_0_K_eV": {"Ca": -1.17, "Al": 0.0}, "in_equilibrium_with": ["elemental Al", "solid Ca₃Al₂P₄ from the Materials Project"], "adds_to_formation_energy_eV": 0.65}, "unpaired_electrons": {"0": 1, "-1": 0}}, "ground_state": {"method": "r²SCAN", "program": "our DFT code", "energy_above_hull_meV_per_atom": 0, "magnetic_order": "none"}, "notes_on_the_results": {"notes": ["Aligned by the mean electrostatic potential, HSE06's valence-band top lies 0.27 eV below r²SCAN's, and its conduction-band bottom 0.09 eV above r²SCAN's, whose gap is 1.20 eV with the supercell's settings. Unless it is said below, a deep level stays put while those edges move, so its depth changes by that edge's shift.", "At the level (0/−1) the hole is localised on and around one P (one with 7 Ca neighbours). Its energy is taken from the orbital that it empties, in the distorted cell with that orbital filled, since r²SCAN would spread it out, and moves with the valence-band top from r²SCAN to HSE06. In our tests holes that spread this far over their neighbours came out 0.2 to 0.3 eV too deep in a cell of the usual size. So this acceptor may really be shallow. It isn't known whether the defect can turn positive, since no starting structure put a second hole into the first one's distortion.", "At a charge of −1, it has 4 P at 2.69 to 2.82 Å and 2 Ca at 3.24 Å, where Al had 4 P at 2.40 to 2.45 Å and 2 Ca at 3.10 Å, and lies 0.3 Å off the site. At a charge of 0 the defect has the localised hole. 36% of its orbital is on one P, with 28% in all on two more P nearby. The first P's 7 bonds to Ca, of 2.72 to 3.13 Å, change by between −0.02 and +0.11 Å.", "At a charge of +1 it or the atoms near it can rearrange, but the best such structure that was found misses being stable by 0.26 eV where it comes nearest: it has 4 P at 2.66 to 2.85 Å, where Al had 4 P at 2.40 to 2.45 Å, and lies 0.8 Å off the site, and 2 P atoms have moved 0.7 to 0.8 Å off their sites, and two P have formed a bond of 2.44 Å.", "The following capture's numbers are only for information, and aren't settled, since the carrier is loosely trapped, and in GaN such a one's emission came out 0.8 eV too low. At a charge of 0 the defect can capture an electron from the conduction-band bottom, which frees 1.30 eV. The atoms then move, by 1.4 amu^½ Å in mass-weighted distance, and give 0.25 eV to phonons, so the emission peaks at 1.05 eV. Of that relaxation, 0.09 eV is the correction for the cell's size, mostly for the ions' polarisation beyond it. The motion and its forces are only those within the cell. By the forces that set off that motion, the phonons' mean energy is 32 meV, and so the Huang–Rhys factor is 7.6. That makes the band 0.21 eV wide at half its height in the cold, and 0.28 eV at 300 K. The two states' parabolas cross 1.1 eV up, which is the classical barrier to capture without light. Any error in HSE06's gap passes into these energies.", "The remaining notes are on the crystal's structure and ground state.", "Learned potentials relaxed some other structures of this formula and put them higher, and DFT didn't calculate them, so one may still be lower."]}, "run_times": {"this_property": ["Our DFT code, r²SCAN single point (28 atoms, 20 k-points): 18 s on 4 vCPUs (AMD EPYC).", "Our DFT code, HSE06 single point (28 atoms, 24 k-points): 2.5 min on 32 vCPUs (AMD EPYC).", "Our DFT code, r²SCAN single point with band energies (28 atoms, 32 k-points, bands at 4 k-points): 25 s on 4 vCPUs (AMD EPYC).", "Our DFT code, r²SCAN DFPT Γ-point phonons, permittivity and Born charges with their ground state (28 atoms, 40 k-points, further k-points of its own for the field's response): 2.8 min on 16 vCPUs (AMD EPYC).", "pydefect, finite-size charge corrections, 15 runs: 2 to 5 s each on 4 vCPUs (AMD EPYC), summing to 45 s.", "Its runs, timed or not, include those on the perfect crystal, and any on an element, but not those behind its hull of competing phases."]}}